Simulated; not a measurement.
{"step": "Ir(cod)* + O* → Ir* + cyclo[CH(O)CH2CH2CHCHCH2CH2CH]*", "abbreviations": {"cod": "1,5-cyclooctadiene, C8H12"}, "face": "Ir(211)", "about": "Part of a network of reactions for the thermal atomic layer deposition of Ir on itself. The slab was cut from the crystal at rev-vdW-DF2's lattice (a = 3.859 Å), and is 8.5 Å thick, with its lowest 50% of atoms held. It has (111) terraces three atoms wide, between (100) steps. In rev-vdW-DF2's tests of this slab with Cl, CO and an adatom, a finer k-mesh than the energies' moved an energy of adsorption by up to 0.008 eV (0.4%), a wider cell (where the site was the same) by 0.009 eV (0.5%), and more held layers by 0.02 eV (1.2%), where the percentages are of those energies' mean size.", "method": "Plane-wave PAW DFT in our DFT code. rev-vdW-DF2 made the structures and vibrations, from starts that learned potentials proposed, and r²SCAN+rVV10, optB88-vdW and RPBE are single points on those structures. optB88-vdW is close kin to rev-vdW-DF2, so their agreement shows little, and RPBE has no dispersion, so it binds large fragments too weakly. A star marks what is adsorbed. Each fragment is alone in its cell on a clean face, where a film that grows is crowded and rough. Energies are electronic, with no zero-point energy unless they say so. The slab is Ir120, with its lowest 60 atoms held, in a cell of 1.82 nm² by 27.5 Å, with a dipole correction. Its k-mesh is 2×2 shifted for structures and 2×2 shifted for energies, which are extrapolated from a Gaussian smearing of 0.2 eV. Each energy had a search for lower electronic states. rev-vdW-DF2's also tested for a magnet, and the other methods have spin only where it found one. Wavenumbers are with the slab held still, so by the reduced mass the stretch of a bond to one of its atoms is too low, by up to about half where that atom is much the lighter. Reactants and products are each at their lowest found, and apart, from runs that aren't among those timed here. Atoms count as bonded within 1.22 times the sum of their covalent radii plus 0.1 Å, and hollows of different stacking aren't told apart.", "search": "The learned potential PET-MAD began 64 scans, and refined the lowest. Another learned potential climbed from 32 copies of the lowest tops. DFT tried 1 of the lowest paths, and a lower one may exist. Moves between sites and conformers are taken to be faster than the step. One calculator jumped between all these structures, which is the likely cause of any warning on its trajectory's energy.", "known_errors": ["Against 15 barriers of small molecules on Ru, Rh, Ir and NiAl, derived from measurements (three are those of functionals that match molecular beams, one of them RPBE), the mean absolute error was 0.41 eV (46% of the mean size) in rev-vdW-DF2, 0.50 (55%) in r²SCAN+rVV10, 0.35 (39%) in optB88-vdW and 0.16 (18%) in RPBE. On average rev-vdW-DF2 put the 7 from the gas 0.56 eV (77%) too low, the 5 splittings on the surface 0.29 eV (31%) too low and the 3 recombinations 0.28 eV (22%) too high. In rev-vdW-DF2, 29 differences between them of over 0.2 eV (0.87 on average) were 58% off, and 86% had the right sign. So rev-vdW-DF2 missed our pass mark (0.2 eV and 25%, with differences under 50% off and 85% right in sign). RPBE met it. Trends between faces are barely tested. No measured case had a halogen, a precursor or a large ligand, or was on Mo or a silicide.", "In all 26 whole reactions that were checked against tabulated enthalpies (of metal halides, carbonyls and RuO₄), all four methods put the way from the gaseous precursor to the film too far uphill, by a mean 1.6 to 1.9 eV a molecule (47% to 57% of the mean size). Their spread doesn't show this error, and how it's shared among the steps is unknown.", "A random 162 steps were searched again on PET-MAD alone, about three times as hard and from another seed. In rev-vdW-DF2 its top was over 0.1 eV lower (about 14% of a typical barrier) in 24, and that much higher in 11. Only 10 of the lower ones were converged saddles that lead to the products, and those were at most 0.5 eV lower.", "As a test of the program alone, VASP made r²SCAN+rVV10 single points on the same structures for 1099 steps of smaller fragments without spin. Its barriers differed from our DFT code's by a mean 0.004 eV (0.6% of their mean size), and by at most 0.03."], "outcome": "On the lowest proposed path DFT couldn't converge this step's saddle, so the barrier is only an estimate, which may be too high or too low. The top is no stationary point: DFT relaxed it with its reacting coordinates held where PET-MAD's path was highest, and with springs on any other bond within the adsorbate that was about to part. ", "reaction_energy_eV": {"rev-vdW-DF2": 1.05, "r²SCAN+rVV10": 1.13, "optB88-vdW": 1.08, "RPBE": 1.3, "range": "0.25 eV, 22% of their mean size (0.08 eV without RPBE)", "signs": "agree"}, "in_rev-vdW-DF2": {"apart": {"Ir(cod)*": "Ir to 5 Ir", "O*": "O to 2 Ir", "Ir*": "Ir to 5 Ir", "cyclo[CH(O)CH2CH2CHCHCH2CH2CH]*": "O to 1 Ir; C to 1 Ir (×3)"}, "at_the_top": {"bonds_to_the_slab_Å": {"Ir1–Ir(s)": [2.55, 2.56, 2.65, 2.68, 2.74], "C2–Ir(s)": [2.25], "C4–Ir(s)": [2.15], "H18–Ir(s)": [1.89]}, "own_bonds_Å": {"C2–C4": 1.5, "C4–C6": 1.54, "C6–C9": 1.54, "C9–C12": 1.53, "C12–C14": 1.45, "C14–C16": 1.41, "C16–H18": 1.28, "C2–C19": 1.53, "C16–C19": 1.52, "Ir1–O22": 1.91, "C12–O22": 1.7}, "bader_charge_e": 0.01, "bader_charges_e": {"Ir1": 0.36, "C2": -0.1, "C4": -0.11, "C6": 0.05, "C9": 0.06, "C12": 0.23, "C14": 0.0, "C16": -0.03, "C19": 0.06, "O22": -0.77}, "work_function_eV": {"clean": 5.53, "with_it": 4.62}, "d_band_centre_of_the_bonded_atoms_when_clean_eV": -2.11, "largest_move_of_a_slab_atom_Å": 0.22, "wavenumbers_cm-1": "504i 59 72 87 94 126 145 172 189 205 267 278 290 301 320 345 374 410 467 508 581 630 677 700 740 775 818 848 860 905 955 978 1007 1020 1054 1097 1116 1138 1161 1189 1210 1223 1240 1264 1293 1300 1306 1324 1342 1368 1389 1412 1429 1450 1534 2650 2907 2934 2937 2954 2969 2975 2989 2993 3040 3065"}}, "notes": ["Whatever has over nine atoms other than H is in a wider cell than the rest. Each energy is taken against its own cell's clean slab.", "Past the top further bonds part, to give Ir(cyclo[CH(O)CH2CH2CHCHCH2CHCH])* + H*, so the path doesn't end at the equation's products, and any backward rate follows only from detailed balance."], "run_times": ["a search for a fragment's poses with the learned potential PET-MAD (141 atoms): 1,386 s on 16 vCPUs (Intel Xeon).", "a search for a step's saddles with the learned potential PET-MAD (142 atoms): 6,150 s on 16 vCPUs (Intel Xeon).", "rev-vdW-DF2 search for a saddle and its ends in our DFT code, with the learned potential PET-MAD choosing the steps (142 atoms): 24,688 s on 16 vCPUs (Intel Xeon).", "rev-vdW-DF2 relaxation of a slab in our DFT code (120 atoms): 117 s on 16 vCPUs (AMD EPYC).", "rev-vdW-DF2 single point on a slab in our DFT code, with a search for lower electronic states, 3 runs (120 to 142 atoms): 104 to 699 s each on 16 vCPUs (AMD EPYC).", "r²SCAN+rVV10 single point on a slab in our DFT code, with a search for lower electronic states, 2 runs (120 to 142 atoms): 311 to 494 s each on 16 vCPUs (AMD EPYC, Intel Xeon).", "optB88-vdW single point on a slab in our DFT code, with a search for lower electronic states, 2 runs (120 to 142 atoms): 120 to 198 s each on 16 vCPUs (AMD EPYC).", "RPBE single point on a slab in our DFT code, with a search for lower electronic states, 2 runs (120 to 142 atoms): 76 to 174 s each on 16 vCPUs (AMD EPYC, Intel Xeon).", "searches for saddles and their ends with a learned potential, and not DFT (142 atoms): 29 s on one shared H100.", "rev-vdW-DF2 force constants of an adsorbate by finite differences in our DFT code, 4 runs (142 atoms): 1,539 to 6,746 s each on 16 vCPUs (AMD EPYC, Intel Xeon)."]}